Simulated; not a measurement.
{"formula": "Mn4AuGeN2", "space_group": "P-6m2", "property": "band gap", "method": {"name": "HSE06, without phonons or spin–orbit coupling", "program": "dft", "known_error": "In our tests HSE06 left no gap in two magnets that are measured to have one of about 1 eV or more."}, "notes": ["The calculation keeps the crystal's symmetry, so it could miss a gap that needs orbitals or charges to order, or atoms to pair.", "The remaining notes are on the crystal's structure and ground state.", "r²SCAN can give a metal moments that are too large, or that the real one lacks, and can choose the wrong order.", "r²SCAN's large moments on Mn made several metals' volumes over 5% too large in our tests."], "caution": "The crystal's structure or ground state is in some doubt; see the notes after the results.", "values": {"band_gap_eV": 0.0}, "structure": {"cell": {"a": 2.998, "c": 12.982}, "sites": [["Mn", "2g", 0, 0, 0.3441], ["Mn", "2h", "1/3", "2/3", 0.1691], ["Au", "1a", 0, 0, 0], ["Ge", "1d", "1/3", "2/3", 0.5], ["N", "2i", "2/3", "1/3", 0.2565]], "relaxed_in": "r²SCAN", "starting_structure": "a calculated one from the Open Quantum Materials Database"}, "ground_state": {"method": "r²SCAN", "program": "dft", "energy_above_hull_meV_per_atom": 61, "band_gap_eV": 0.0, "band_gap_with_spin_orbit_eV": 0.0, "magnetic_order": "antiferromagnetic"}, "notes_on_the_results": {"notes": ["The remaining notes are on the crystal's structure and ground state.", "In its magnetic order, a distortion strains the crystal by up to 0.8% and shifts atoms by up to 0.09 Å, which is averaged out in the structure that is given."]}, "run_times": {"this_property": ["HSE06 single point with band energies, 2 runs (16 atoms, 108 k-points, bands at 14 k-points, spin-polarised): 2.0 to 2.5 min each on 16 vCPUs (AMD EPYC).", "PBEsol+U single point, 2 runs (16 atoms, 18 k-points, spin-polarised): 9 to 10 s each on 4 vCPUs (AMD EPYC).", "PBEsol+U search for the lowest filling of the orbitals (16 atoms, 18 k-points, spin-polarised, light settings): 38 s on 4 vCPUs (AMD EPYC).", "Together these used 76 vCPU-minutes."]}}